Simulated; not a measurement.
{"formula": "Tl3Ce3HfS8", "space_group": "R-3m", "property": "orbital make-up of the electronic states", "method": {"name": "r²SCAN+rVV10, with Löwdin's projections of the states", "program": "our DFT code", "known_error": "In our tests on 61 crystals, our DFT code and VASP agreed within 0.05 eV on a centre and 1 point on a share nine times in ten, but another choice of orbitals often changes a share by 10 to 60% of itself, and typically moves a centre by 0.1 eV, or by 0.3 for an early metal's d and 0.7 for a metal's p."}, "notes": ["Our DFT code projects the states on free atoms' orbitals, made orthogonal by Löwdin's method, and our own script averages over energy, so counts and shares are approximate.", "A shell's centre is the mean energy of the middle 80% of its filled states, over all its element's atoms, and its marks are the means around their 10% and 90% points. Its count includes its share of the bonds, so a formally empty shell has one too.", "Energies are from the valence-band top, and states are counted down to −12 eV, or −17 for Tl 6s, Tl 6p, Ce 5d, Hf 5d and S 3p. A shell may have gaps between its marks, so its centre is a mean and needn't be a level. Weight in a distant band can pull a mark far out, and the centre too.", "The shares of the highest filled and the lowest empty state are means over any states that are degenerate with them. Those within 0.3 eV can differ, since a flatter band nearby can outweigh that state.", "The rest of the states lies in shells that aren't named, such as most elements' outer s, or in no orbital, as between the atoms. Most metals' empty p shells aren't projected on, so their neighbours' counts and shares take in part of that weight.", "The d shell of Ce is wide enough to take in part of the neighbours' states, so its weight in the filled states can be too high.", "These states are calculated without spin–orbit coupling, which would split Ce 4f, Hf 5d and Tl 6p.", "The remaining notes are on the crystal's structure and ground state.", "r²SCAN leaves the 4f electron of trivalent Ce at the Fermi level, which can make an insulator a metal. A partly filled 4f shell has several states in r²SCAN, and a calculation can end in one that is up to 0.1 eV per atom above the lowest.", "Beside the open 4f shell of trivalent Ce, Eu or Yb, the gap in r²SCAN+rVV10 usually opens at the 4f levels, and was 4 to 8 times too narrow in our tests on five oxides.", "r²SCAN+rVV10 can choose the wrong magnetic order, or give one to a crystal that really has none."], "caution": "The crystal's structure or ground state is in some doubt; see the notes after the results.", "structure": {"cell": {"a": 8.161, "c": 22.329}, "sites": [["Tl", "9d", 0.5, 0, 0.5], ["Ce", "9e", 0.5, 0, 0], ["Hf", "3a", 0, 0, 0], ["S", "6c", 0, 0, 0.264], ["S", "18h", 0.1515, 0.8485, 0.0647]], "relaxed_in": "r²SCAN+rVV10", "starting_structure": "a calculated one from the Alexandria database"}, "values": {"filled_shells": {"Tl 6s": {"electrons_per_atom": 1.9, "centre_eV": -5.24, "lower_mark_eV": -6.7, "upper_mark_eV": -2.0}, "Tl 6p": {"electrons_per_atom": 0.9, "centre_eV": null, "lower_mark_eV": null, "upper_mark_eV": -2.7}, "Ce 5d": {"electrons_per_atom": 1.7, "centre_eV": null, "lower_mark_eV": null, "upper_mark_eV": -2.4}, "Ce 4f": {"electrons_per_atom": 1.2, "centre_eV": -0.31, "lower_mark_eV": -2.6, "upper_mark_eV": 0.0}, "Hf 5d": {"electrons_per_atom": 2.5, "centre_eV": null, "lower_mark_eV": null, "upper_mark_eV": -2.8}, "S 3p": {"electrons_per_atom": 4.6, "centre_eV": -3.31, "lower_mark_eV": -4.8, "upper_mark_eV": -2.2}}, "shares_within_0.3_eV_of_the_valence_band_top_percent": {"Ce 4f": 98, "Ce 5d": 1}, "shares_within_0.3_eV_of_the_conduction_band_bottom_percent": {"Ce 5d": 41, "Hf 5d": 24, "Ce 4f": 15, "S 3p": 7, "Tl 6p": 6, "the rest": 7}, "shares_of_the_highest_filled_state_percent": {"Ce 4f": 99}, "shares_of_the_lowest_empty_state_percent": {"Ce 5d": 50, "Hf 5d": 28, "Tl 6p": 10, "S 3p": 4, "the rest": 8}}, "ground_state": {"method": "r²SCAN+rVV10", "program": "our DFT code", "energy_above_hull_meV_per_atom": 46, "magnetic_order": "antiferromagnetic", "kind_of_order_is_decided_in_this_method": false}, "notes_on_the_results": {"notes": ["Part of Tl 6p lies far down, among the s bands, which pull its lower mark down to −13.0 eV, and can pull its centre too, which comes out at −5.36 eV, so neither is given as a value.", "Part of Ce 5d lies far down, among the s bands, which pull its lower mark down to −13.0 eV, and can pull its centre too, which comes out at −4.65 eV, so neither is given as a value.", "Part of Hf 5d lies far down, among the s bands, which pull its lower mark down to −12.0 eV, and can pull its centre too, which comes out at −4.61 eV, so neither is given as a value.", "The remaining notes are on the crystal's structure and ground state.", "The magnetic order is undecided, since the lowest states are too close to rank with confidence.", "The magnetic order is in doubt, since the runs that ranked the orders may have filled the orbitals differently.", "The ground state's band edges weren't searched for again with spin–orbit coupling, so its gap with that may be too wide."]}, "run_times": {"this_property": ["Our DFT code, r²SCAN+rVV10 single point with density of states (30 atoms, 48 k-points, 245-point k-mesh for the density of states, spin-polarised): 32 min on 16 vCPUs (Intel Xeon)."]}}